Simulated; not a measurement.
{"formula": "Zn2PdO4", "space_group": "P4_122", "property": "lattice thermal conductivity", "of": {"temperature_K": 600}, "method": {"name": "the phonons' Boltzmann equation with three-phonon, four-phonon and isotope scattering, and wave-like tunnelling between branches, on forces from r²SCAN", "program": "The DFT code, phono3py 4.13 and FourPhonon 1.3, with our own scripts for the force constants", "known_error": "In our test of r²SCAN near 300 K on 44 crystals that are bonded in three dimensions, it lay typically 13% above single crystals' measured values and 50% above polycrystals', and one in ten was off by a factor of 2."}, "notes": ["The crystal is taken as perfectly ordered, and any mixing of its elements on one kind of site, as in a solid solution, would usually lower the conductivity, and greatly if their masses differ widely.", "The conductivity is a mean over directions, for the perfect lattice as it is at 0 K, whether or not that survives to this temperature.", "The force constants were fitted to the forces in 50 randomly displaced supercells, with Born charges found by perturbation theory with r²SCAN.", "The strongest bonds set the cubic forces' share, which says little of a loosely held atom.", "The carriers' medians are weighted by the heat that each mode carries, and that of the free path needn't be the product of the other two. These medians follow whichever modes still carry the heat, so more scattering can raise them.", "Branches are counted from the lowest at each wavevector.", "The phonons' mesh has 245 wavevectors, and a listed mode's share of the heat is that of all its equivalent wavevectors together. The modes nearest Γ also stand for the longer waves that the mesh misses, so their shares, and those of the lowest frequencies, depend on the mesh.", "Tunnelling between branches is in the conductivity, and is left out of the shares of the heat and of the medians.", "An element's sites are numbered in the order in which the structure lists them.", "Wavevectors q are in the reciprocal axes of the conventional cell.", "The remaining notes are on the crystal's structure and ground state.", "The gap of an oxide of Zn, Cd, In or tetravalent Sn in r²SCAN is often half the real one."], "structure": {"cell": {"a": 6.024, "c": 8.437}, "sites": [["Zn", "4a", 0, 0.2352, 0], ["Zn", "4c", 0.2516, 0.2516, 0.375], ["Pd", "4b", 0.5, 0.2481, 0], ["O", "8d", 0.0186, 0.2616, 0.7541], ["O", "8d", 0.2563, 0.4802, 0.9874]], "relaxed_in": "r²SCAN", "starting_structure": "a calculated one from the Alexandria database"}, "values": {"conductivity_W_per_m_K": 8.4, "conductivity_by_axis_W_per_m_K": {"a": 8.0, "b": 8.0, "c": 9.2}, "isotopically_pure_conductivity_W_per_m_K": 8.4, "conductivity_in_100_nm_grains_W_per_m_K": 4.3, "conductivity_by_axis_within_one_100_nm_grain_W_per_m_K": {"a": 4.1, "b": 4.1, "c": 4.6}, "frequency_below_which_heat_is_carried_in_100_nm_grains_cm-1": {"50%": 68, "90%": 131}, "percent_of_heat_by_the_lowest_three_branches_in_100_nm_grains": 77, "lattice_thermal_diffusivity_mm2_per_s": 2.4, "isochoric_heat_capacity_MJ_per_m3_K": 3.52, "heat_carriers": {"median_free_path_nm": 110, "median_speed_km_per_s": 3.1, "median_lifetime_ps": 27, "percent_of_heat_capacity_that_carries_half_the_heat": 0.31}, "frequency_below_which_heat_is_carried_cm-1": {"50%": 51, "90%": 95}, "percent_of_heat_by_frequency_cm-1": {"0 to 40": 34, "40 to 60": 29, "60 to 80": 20, "80 to 100": 9, "100 to 120": 3, "120 to 140": 1, "over 140": 4}, "percent_of_heat_by_branch": {"1": 26, "2": 38, "3": 24, "4": 4, "5": 2, "6": 0, "7 to 84": 6}, "modes_that_carry_the_most_heat": [{"branch": 2, "at": "q = (1/7, 0, 0)", "equivalent_wavevectors": 4, "frequency_cm-1": 26, "speed_km_per_s": 3.3, "lifetime_ps": 130, "percent_of_heat": 7.4}, {"branch": 3, "at": "q = (1/7, 0, 0)", "equivalent_wavevectors": 4, "frequency_cm-1": 50, "speed_km_per_s": 6.2, "lifetime_ps": 35, "percent_of_heat": 6.9}, {"branch": 3, "at": "q = (1/7, 0, 1/5)", "equivalent_wavevectors": 8, "frequency_cm-1": 71, "speed_km_per_s": 6.0, "lifetime_ps": 18, "percent_of_heat": 6.0}, {"branch": 2, "at": "q = (0, 0, 1/5)", "equivalent_wavevectors": 2, "frequency_cm-1": 26, "speed_km_per_s": 3.3, "lifetime_ps": 160, "percent_of_heat": 4.5}, {"branch": 2, "at": "q = (1/7, 0, 1/5)", "equivalent_wavevectors": 8, "frequency_cm-1": 33, "speed_km_per_s": 3.0, "lifetime_ps": 55, "percent_of_heat": 4.3}, {"branch": 1, "at": "q = (0, 0, 1/5)", "equivalent_wavevectors": 2, "frequency_cm-1": 25, "speed_km_per_s": 3.2, "lifetime_ps": 140, "percent_of_heat": 3.7}, {"branch": 1, "at": "q = (1/7, 0, 0)", "equivalent_wavevectors": 4, "frequency_cm-1": 22, "speed_km_per_s": 2.8, "lifetime_ps": 86, "percent_of_heat": 3.6}, {"branch": 1, "at": "q = (1/7, 0, 1/5)", "equivalent_wavevectors": 8, "frequency_cm-1": 31, "speed_km_per_s": 2.8, "lifetime_ps": 48, "percent_of_heat": 3.3}], "heat_capacity_weighted_anharmonic_linewidth_percent_of_frequency": 3.2, "cubic_forces_at_classical_thermal_displacements_percent_of_harmonic": 21, "four_phonon_percent_of_heat_carrying_phonons_scattering": 10, "tunnelling_percent_of_conductivity": 7}, "ground_state": {"method": "r²SCAN", "program": "dft", "energy_above_hull_meV_per_atom": 0, "magnetic_order": "none"}, "notes_on_the_results": {"notes": ["The conductivity would be 11% higher without four-phonon scattering, and unchanged in the relaxation-time approximation.", "Our own correction for the longest sound waves, which phono3py's mesh samples poorly, gives 20% of the conductivity.", "The grains' walls are taken to scatter every phonon. The conductivity in grains includes 0.57 W/(m K) of tunnelling, which was calculated again with the walls' scattering added to the modes' widths. The values by axis within one grain include tunnelling.", "Tunnelling isn't calculated again for the mean values without four-phonon scattering and with one isotope of each element, but is held at 0.57 W/(m K).", "By the fitted force constants, the lowest optical mode at Γ is 104 cm⁻¹, moving the atoms mostly perpendicular to c, with 78% of its kinetic energy on Zn (39% on Zn1 and 38% on Zn2), 12% on Pd and 10% on O; and the lowest mode of the waves that double the cell, at Z, is 63 cm⁻¹, moving the atoms mostly perpendicular to c, with 48% of its kinetic energy on Zn (26% on Zn2 and 23% on Zn1), 32% on Pd and 19% on O (10% on O2). A mode can be low because its atoms are heavy, so these shares needn't show which atom is held most loosely.", "A separate calculation of its harmonic spectrum, by frozen waves, found no imaginary mode at its own wavevectors."]}, "run_times": {"this_property": ["Drawing of randomly displaced supercells: 3 s on 4 vCPUs (AMD EPYC).", "r²SCAN single point, 54 runs: from 13 s (112 atoms, 4 k-points) to 2.1 min (140 atoms, 12 k-points) on 16 vCPUs, summing to 34 min.", "r²SCAN DFPT permittivity and Born charges with their ground state (28 atoms, 64 k-points, further k-points of its own for the field's response): 52 s on 16 vCPUs (Intel Xeon).", "phono3py and FourPhonon, phonon Boltzmann transport with three-phonon scattering and randomly sampled four-phonon processes, after a fit of force constants to given forces (28 atoms, 245 three-phonon q-points): 6.9 min on 16 vCPUs (AMD EPYC).", "Together these used 11 vCPU-hours."]}}